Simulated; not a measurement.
{"formula": "InP", "space_group": "P6_3mc", "property": "second-order optical susceptibility", "method": {"name": "r²SCAN perturbation theory to third order, for the electrons at low frequency with the ions held, on the structure from r²SCAN+rVV10", "program": "The DFT code, with our own scripts for the figures over directions", "known_error": "In our tests on CdTe, ZnGeP₂, GaAs and ZnO, whose gaps in r²SCAN are under 1.5 eV, the largest entries were 1.2, 1.2, 1.35 and 3.2 times those measured with infrared light (ZnO's by Zu et al., arXiv:2304.14532), and a smaller entry was far rougher."}, "notes": ["The response has local fields but no excitons, and keeps r²SCAN's own gap, which is about 1.2 eV on its k-mesh, though a mesh can miss the band edges.", "d is half of χ⁽²⁾, in Voigt's notation with x along a and z along c. Symmetry, and Kleinman's at low frequency, gives the entries that aren't listed, and all change sign in the inverted crystal.", "A powder's d is Kurtz and Perry's root mean square over orientations, which ignores phase matching. The largest d is a size, without its sign.", "The remaining notes are on the crystal's structure and ground state.", "The gap in r²SCAN+rVV10 is typically 20 to 30% too narrow, by our tests."], "structure": {"cell": {"a": 4.154, "c": 6.821}, "sites": [["In", "2b", "1/3", "2/3", 0], ["P", "2b", "1/3", "2/3", 0.3744]], "relaxed_in": "r²SCAN+rVV10", "starting_structure": "a calculated one from the Open Quantum Materials Database"}, "values": {"powder_d_pm_per_V": 35.7, "largest_d_with_pump_and_harmonic_polarised_alike_pm_per_V": 77.8, "light_polarised_for_that_d": "along c", "d_pm_per_V": {"d33": 77.8, "d31": -27.0}, "refractive_indices_for_light_polarised": {"across c": 3.031, "along c": 3.073}, "miller_ratio_pm_per_V": 0.063}, "measured": ["Measured on InP (phase not stated): refractive index 3.1 (high-frequency optical limit).", "Measured on InP (phase not stated): refractive index 3.1 (photonic waveguide material).", "Measured on InP (F-43m): refractive index 3.134 (at 2000 nm).", "Measured on InP (F-43m): refractive index 3.41 (at 700 nm).", "Measured on InP (F-43m): refractive index 3.37."], "ground_state": {"method": "r²SCAN+rVV10", "program": "dft", "energy_above_hull_meV_per_atom": 0, "magnetic_order": "none"}, "notes_on_the_results": {"notes": ["Miller's ratio is the powder's d over the cube of the mean linear susceptibility. The run bounds its own numerical error at 0.62 pm/V in an entry of d."]}, "run_times": {"this_property": ["r²SCAN DFPT Raman tensors and χ⁽²⁾ with their ground state, 2 runs (4 atoms): 3.0 min (144 k-points, 1,568-point k-mesh for the field's response in a reduced basis) and 9.9 min (320 k-points, 2,560-point k-mesh for the field's response in a reduced basis) on 16 vCPUs."]}}